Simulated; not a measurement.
{"formula": "Ti10CrSb5", "space_group": "I422", "property": "altermagnetism and spin splitting", "method": {"name": "r²SCAN", "program": "dft", "known_error": "Its classing of a given order agreed with a second analysis for all 137 antiferromagnets in our tests, so it is as sure as the calculated order and structure."}, "notes": ["The values leave out spin–orbit coupling.", "The remaining notes are on the crystal's structure and ground state.", "r²SCAN puts the magnetic metals Cr, Fe and Co too low in energy beside many of their compounds, so one that has been made can seem unstable, most of all where that element is among its competing phases.", "r²SCAN can give a metal moments that are too large, or that the real one lacks, and can choose the wrong order."], "values": {"is_altermagnet": false, "largest_spin_moment_within_a_sphere_μB": 2.6}, "structure": {"cell": {"a": 10.49, "c": 5.283}, "sites": [["Ti", "4c", 0, 0.5, 0], ["Ti", "16k", 0.0758, 0.2198, 0.7633], ["Cr", "2a", 0, 0, 0], ["Sb", "2b", 0, 0, 0.5], ["Sb", "8j", 0.337, 0.837, 0.25]], "relaxed_in": "r²SCAN", "starting_structure": "a calculated one from the Materials Project"}, "ground_state": {"method": "r²SCAN", "program": "dft", "energy_above_hull_meV_per_atom": 18, "magnetic_order": "antiferromagnetic"}, "notes_on_the_results": {"notes": ["In the calculated order, spins are parallel out to 5.28 Å, and opposed in all of the Cr–Cr pairs at 7.87 Å and in none at 10.49 Å. The real crystal's pattern can be another.", "It isn't an altermagnet, since a translation takes one spin's atoms to the other's, which makes the two spins' bands the same at every k-point. None of the orders that were searched is one."]}}